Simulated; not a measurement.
{"formula": "Ca5Sn2As6", "space_group": "Pbam", "property": "orbital make-up of the electronic states", "method": {"name": "r²SCAN+rVV10, with Löwdin's projections of the states", "program": "our DFT code", "known_error": "In our tests on 61 crystals, our DFT code and VASP agreed within 0.05 eV on a centre and 1 point on a share nine times in ten, but another choice of orbitals often changes a share by 10 to 60% of itself, and typically moves a centre by 0.1 eV, or by 0.3 for an early metal's d and 0.7 for a metal's p."}, "notes": ["Our DFT code projects the states on free atoms' orbitals, made orthogonal by Löwdin's method, and our own script averages over energy, so counts and shares are approximate.", "A shell's centre is the mean energy of the middle 80% of its filled states, over all its element's atoms, and its marks are the means around their 10% and 90% points. Its count includes its share of the bonds, so a formally empty shell has one too.", "Energies are from the valence-band top, and states are counted down to −17 eV. A shell may have gaps between its marks, so its centre is a mean and needn't be a level. Weight in a distant band can pull a mark far out, and the centre too.", "The shares of the highest filled and the lowest empty state are means over any states that are degenerate with them. Those within 0.3 eV can differ, since a flatter band nearby can outweigh that state.", "The rest of the states lies in shells that aren't named, such as most elements' outer s, or in no orbital, as between the atoms. Most metals' empty p shells aren't projected on, so their neighbours' counts and shares take in part of that weight.", "The empty d shell of Ca is projected on for the shares, and not for the counts.", "The d shell of Ca is wide enough to take in part of the neighbours' states, so its weight in the filled states can be too high.", "These states are calculated without spin–orbit coupling, which would split Sn 5p."], "caution": "The crystal's structure or ground state is in some doubt; see the notes after the results.", "structure": {"cell": {"a": 11.806, "b": 13.577, "c": 4.124}, "sites": [["Ca", "2a", 0, 0, 0], ["Ca", "4g", 0.1234, 0.2396, 0], ["Ca", "4g", 0.128, 0.5656, 0], ["Sn", "4h", 0.2141, 0.8927, 0.5], ["As", "4g", 0.1259, 0.7982, 0], ["As", "4h", 0.0674, 0.3877, 0.5], ["As", "4h", 0.1693, 0.0808, 0.5]], "relaxed_in": "r²SCAN+rVV10", "starting_structure": "a calculated one from the Materials Project"}, "values": {"filled_shells": {"Sn 5s": {"electrons_per_atom": 1.3, "centre_eV": -8.51, "lower_mark_eV": -12.2, "upper_mark_eV": -6.0}, "Sn 5p": {"electrons_per_atom": 2.5, "centre_eV": null, "lower_mark_eV": null, "upper_mark_eV": -2.3}, "As 4s": {"electrons_per_atom": 1.7, "centre_eV": -10.4, "lower_mark_eV": -11.9, "upper_mark_eV": -6.0}, "As 4p": {"electrons_per_atom": 4.4, "centre_eV": -2.27, "lower_mark_eV": -4.6, "upper_mark_eV": -0.8}}, "shares_within_0.3_eV_of_the_valence_band_top_percent": {"As 4p": 83, "Ca 3d": 11, "As 4s": 1, "Sn 5p": 1, "the rest": 3}, "shares_within_0.3_eV_of_the_conduction_band_bottom_percent": {"As 4p": 29, "Ca 3d": 25, "Sn 5s": 18, "Sn 5p": 13, "As 4s": 7, "the rest": 7}, "shares_of_the_highest_filled_state_percent": {"As 4p": 85, "Ca 3d": 10, "As 4s": 1, "the rest": 4}, "shares_of_the_lowest_empty_state_percent": {"As 4p": 31, "Ca 3d": 24, "Sn 5s": 19, "As 4s": 11, "Sn 5p": 6, "the rest": 8}}, "ground_state": {"method": "r²SCAN+rVV10", "program": "our DFT code", "energy_above_hull_meV_per_atom": 0, "magnetic_order": "none"}, "notes_on_the_results": {"notes": ["Part of Sn 5p lies far down, among the s bands, which pull its lower mark down to −10.8 eV, and can pull its centre too, which comes out at −4.79 eV, so neither is given as a value.", "The remaining notes are on the crystal's structure and ground state.", "At its size, the gap in r²SCAN+rVV10 is typically 20 to 40% too narrow, by our tests, and can be under half the real one."]}, "run_times": {"this_property": ["Our DFT code, r²SCAN+rVV10 single point with density of states, 2 runs (26 atoms, 63 k-points, 280-point k-mesh for the density of states): 78 to 96 s each on 16 vCPUs (AMD EPYC).", "Of these, the runs added for the analysis of the shells (methods run: r²SCAN+rVV10) used 21 vCPU-minutes.", "Of these, the runs added for the analysis of the band edges (methods run: r²SCAN+rVV10) used 26 vCPU-minutes.", "A calculation may also rest on runs that weren't added for it."]}}